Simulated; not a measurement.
{"formula": "Mn2GeI6", "space_group": "P-31m", "property": "refractive index and optical absorption", "method": {"name": "r²SCAN+U+rVV10 by independent particles, moved to HSE06's gap, without excitons, local fields, phonons or spin–orbit coupling", "program": "dft", "known_error": "We have no test on magnets, and in our tests on 54 other crystals with direct gaps over 1.2 eV, it missed the refractive index measured below the gap by 3% on average."}, "notes": ["In a magnet one shift for all transitions is crude, and those within an ion's own shell, which colour many such crystals, are missing. Local fields would lower the index and the absorption most for light polarised perpendicular to its layers. In our tests on four layered semiconductors, that index less the one within the layers was 0.2 to 0.6 too high, so a large birefringence may be half the real one, and a small one many times too small or of the wrong sign.", "Spin–orbit coupling, which is left out, narrows the band gap by an estimated 0.10 eV, and may move the onsets by as much.", "The onsets share the error of HSE06's gap. We have no test on such magnets, and in our tests on 44 magnetic insulators of 3d metals HSE06 missed the measured gap by 0.7 eV on average.", "The remaining notes are on the crystal's structure and ground state.", "In our tests on five chlorides and bromides, the gap in r²SCAN with a U was up to 1.5 eV too narrow.", "With spin–orbit coupling a gap in r²SCAN+U+rVV10 is usually too narrow, so it needn't be nearer the real one than the gap without.", "r²SCAN+U+rVV10 can choose the wrong magnetic order, or give one to a crystal that really has none."], "caution": "The crystal's structure or ground state is in some doubt; see the notes after the results.", "structure": {"cell": {"a": 7.235, "c": 6.856}, "sites": [["Mn", "2c", "1/3", "2/3", 0], ["Ge", "1a", 0, 0, 0], ["I", "6k", 0.3408, 0, 0.246]], "relaxed_in": "r²SCAN+U+rVV10 (U = 1.7 eV on Mn)", "starting_structure": "a calculated one from the Alexandria database"}, "values": {"refractive_index_at_long_wavelengths": 2.39, "electronic_permittivity": 5.7, "refractive_index_at_589_nm": 2.55, "refractive_index_at_589_nm_by_polarisation": {"across c": 2.59, "along c": 2.47}, "birefringence_at_long_wavelengths": 0.09, "birefringence_at_589_nm": 0.123, "abbe_number": 11, "onset_of_direct_absorption_at_1_per_μm_eV": 3.55, "onset_above_band_gap_eV": 0.21, "onset_of_direct_absorption_at_10_per_μm_eV": 3.58, "direct_absorption_at_589_nm_per_μm": 0, "efficiency_of_an_ideal_solar_cell_0.5_μm_thick_by_direct_absorption_percent": 1.0}, "ground_state": {"method": "r²SCAN+U+rVV10", "program": "dft", "energy_above_hull_meV_per_atom": 0, "magnetic_order": "antiferromagnetic"}, "notes_on_the_results": {"notes": ["Every transition is moved up by 0.45 eV, which makes the least direct gap 3.55 eV, as in HSE06. The band gap in HSE06 is 3.34 eV, and without phonons nothing is absorbed between the two.", "The transition across r²SCAN+U+rVV10's least direct gap is allowed: its Kane energy 2|p|²/m is 4.81 eV, as a mean over polarisations (5.4 across c and 3.7 along c). That is summed over the 3 transitions within about 0.03 eV of the lowest.", "Up to 11 eV, the mean ε₂, smoothed by 0.1 eV, has peaks of 7.7 at 3.9 eV, 9.2 at 5.3 eV and 6.4 at 6.9 eV.", "The remaining notes are on the crystal's structure and ground state.", "The ground state's band edges weren't searched for again with spin–orbit coupling, so its gap with that may be too wide."]}, "run_times": {"this_property": ["HSE06 single point with band energies (18 atoms, 18 k-points, bands at 3 k-points, spin-polarised): 62 s on 32 vCPUs (AMD EPYC).", "PBEsol+U single point (18 atoms, 2×2×2 k-mesh, spin-polarised): 9 s on 4 vCPUs (Intel Xeon 6975P-C).", "HSE06 single point (18 atoms, 18 k-points, spin-polarised): 38 s on 16 vCPUs (AMD EPYC).", "r²SCAN+U+rVV10 single point with independent-particle optics (18 atoms, 75 k-points, 272 bands, k·p interpolation between the k-points, spin-polarised): 60 s on 16 vCPUs (AMD EPYC).", "r²SCAN+U+rVV10 single point with independent-particle optics (18 atoms, 75 k-points, 1 k-point for the optics, 63 empty bands, spin-polarised): 26 s on 16 vCPUs (AMD EPYC).", "Together these used 67 vCPU-minutes."]}}